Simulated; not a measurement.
{"formula": "La3Sc", "space_group": "I4/mmm", "property": "Bader charges", "method": {"name": "r²SCAN, with Bader's analysis of the density", "program": "our DFT code", "known_error": "In our tests on over 100 crystals, our DFT code's and VASP's mean charges of an element differed by 0.01 e in the median, and by about 0.3 e at most, in perchlorates, where our DFT code's match a calculation with all the electrons."}, "notes": ["A Bader charge is not an oxidation state: in a salt it's usually smaller, and in an alloy it also counts how the atoms share the space.", "Our own script averages the atoms' charges, and gives any maximum of the density on a bond between two like atoms of a non-metal or metalloid to those atoms.", "Electrons between the atoms, as in an electride, count as an atom's unless the density has a maximum there."], "values": {"mean_charges_e": {"La": -0.03, "Sc": 0.09}, "mean_basin_volumes_Å3": {"La": 35.5, "Sc": 27.5}}, "structure": {"cell": {"a": 5.083, "c": 10.37}, "sites": [["La", "2a", 0, 0, 0], ["La", "4d", 0, 0.5, 0.25], ["Sc", "2b", 0, 0, 0.5]], "relaxed_in": "r²SCAN", "starting_structure": "a calculated one from the Materials Project"}, "ground_state": {"method": "r²SCAN", "program": "our DFT code", "energy_above_hull_meV_per_atom": 52, "magnetic_order": "none"}, "run_times": {"this_property": ["Our DFT code, r²SCAN single point with Bader charges (4 atoms, 1,600 k-points): 17 s on 4 vCPUs (AMD EPYC)."]}}